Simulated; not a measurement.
{"formula": "BaCF", "space_group": "C2/m", "property": "lattice thermal conductivity", "of": {"temperature_K": 300}, "method": {"name": "the phonons' Boltzmann equation with three-phonon, four-phonon and isotope scattering, and wave-like tunnelling between branches, on forces from r²SCAN", "program": "The DFT code, phono3py 4.13 and FourPhonon 1.3, with our own scripts for the force constants", "known_error": "In our tests near 300 K, some in PBEsol, crystals that were too anharmonic for this method or had imaginary modes came out at 0.3 to 4 times the measured value."}, "notes": ["The crystal is taken as perfectly ordered, and any mixing of its elements on one kind of site, as in a solid solution, would usually lower the conductivity, and greatly if their masses differ widely.", "Wavevectors q are in the reciprocal axes of the conventional cell.", "The remaining notes are on the crystal's structure and ground state.", "The gap in r²SCAN is typically 20 to 30% too narrow, by our tests."], "caution": "Some of these results are doubtful; see the notes after them.", "structure": {"cell": {"a": 7.715, "b": 4.382, "c": 7.659, "beta": 94.78}, "sites": [["Ba", "4i", 0.1488, 0, 0.2665], ["C", "4i", 0.4602, 0, 0.068], ["F", "4i", 0.176, 0, 0.6139]], "relaxed_in": "r²SCAN", "starting_structure": "a calculated one from the Alexandria database"}, "values": {"conductivity_W_per_m_K": null}, "ground_state": {"method": "r²SCAN", "program": "dft", "energy_above_hull_meV_per_atom": 28, "magnetic_order": "none"}, "notes_on_the_results": {"notes": ["The conductivity isn't settled, since the calculation gives its phonons a mean width of 46.8% of their frequencies, counting none as over 100%, which is too wide for the method, whose limit is 8%. That width may be the method's error, since the crystal has stiff bonds, with phonons up to 1902 cm⁻¹, and where such bonds swing, as in a molecular ion, this method can overstate four-phonon scattering. Without four-phonon scattering, whose calculated rates are unsure once they are so high, the mean width would be 2.7%. The fitted force constants give no imaginary phonon.", "The solution itself came to 0.69 W/(m K), as a mean over directions. That and the figures below may be far off, and count as no values. In our tests, crystals that were too anharmonic mostly came out at 0.4 to 0.9 times their measured conductivities, but CuI at 4 times. The force constants were fitted to the forces in 244 randomly displaced supercells, with Born charges found by perturbation theory with r²SCAN.", "By direction, the solution came to 0.75 W/(m K) along a, 0.49 along b and 0.87 along c, and its principal values are 0.49, 0.51 and 1.06. The lowest lies along b.", "The heat capacity is 1.70 MJ/(m³ K). In displacements as large as classical thermal motion's, the cubic forces are 21% of the harmonic ones. The strongest bonds set that figure, which says little of a loosely held atom. Over all the modes, most of which carry little heat, the phonons' widths are on average 46.8% of their frequencies, and would be 2.7% without four-phonon scattering. Four-phonon collisions make 79% of the scattering of those that carry the heat.", "Half of the heat is carried by phonons below 71 cm⁻¹, and nine tenths below 123, in a spectrum that reaches 1902 and whose widest gap runs from 331 to 1901. Half is carried by free paths of over 1.4 nm, in modes that hold 3.3% of the heat capacity. Half is carried by phonons that are faster than 2.0 km/s, and half by those that live longer than 0.79 ps. These medians follow whichever modes still carry the heat, so more scattering can raise them. Those figures are of the mean over directions. In the worst one, half of the heat is carried by modes that hold 2.3% of the heat capacity, and the carriers' velocities have a median component that way of 1.4 km/s, and their lifetimes a median of 0.65 ps. In the best, those are 1.4%, 1.5 km/s and 0.79 ps.", "By frequency, in steps of 20 cm⁻¹ from zero, the shares of the heat are 6, 21, 15, 16, 21, 10, 6, 0 and 1%, with 5% above 180. By branch, counted from the lowest at each wavevector, the first 6 carry 8, 25, 22, 15, 16 and 7%, and the other 12 together 6%.", "These are the 8 modes with the largest shares of the heat on this mesh of 2,430 wavevectors, each with its number of equivalent wavevectors, its frequency, speed and lifetime, and their joint share: branch 3 at q = (1/9, 0, 0), ×2, 20 cm⁻¹, 4.3 km/s, 14 ps, 4.4%; branch 3 at q = (1/9, 1/15, 0), ×4, 29 cm⁻¹, 4.1 km/s, 3.3 ps, 1.6%; branch 2 at q = (1/9, 1/15, 0), ×4, 16 cm⁻¹, 2.3 km/s, 9.6 ps, 1.5%; branch 2 at q = (1/9, 0, 0), ×2, 11 cm⁻¹, 2.3 km/s, 14 ps, 1.2%; branch 3 at q = (0, 0, 1/9), ×2, 20 cm⁻¹, 4.2 km/s, 3.8 ps, 1.1%; branch 3 at q = (0, 1/15, 0), ×2, 20 cm⁻¹, 4.0 km/s, 3.7 ps, 1.0%; branch 3 at q = (2/9, 0, 0), ×2, 40 cm⁻¹, 4.2 km/s, 4.6 ps, 1.0%; branch 3 at q = (1/9, 0, −1/9), ×2, 31 cm⁻¹, 4.6 km/s, 2.4 ps, 0.8%. The modes nearest Γ also stand for the longer waves that the mesh misses, so their shares, and those of the lowest frequencies, depend on the mesh. The four-phonon rates are sampled at random, so the lifetime and share of a mode that is scattered mostly that way can be far off.", "It would be the same with one isotope of each element, and the same by relaxation times, which treat every collision as resisting the flow. Tunnelling between modes gives 59% of it, or 0.40 W/(m K), which is left out of the shares of the heat above. Our own correction for the longest sound waves, which phono3py's mesh samples poorly, gives 3% of the conductivity. In grains of 100 nm, whose walls scatter every phonon, it is 0.67 W/(m K), or 97% as much. That includes 0.40 W/(m K) of tunnelling, which was calculated again with the walls' scattering added to the modes' widths. Of the heat in those grains, tunnelling aside, half is carried below 74 cm⁻¹ and nine tenths below 125, and the lowest three branches carry 53%. With tunnelling, the conductivity within such a grain is 0.72 W/(m K) along a, 0.49 along b and 0.86 along c. Tunnelling isn't calculated again for the mean value with one isotope of each element, but is held at 0.40 W/(m K). No value is given without four-phonon scattering, since it came out over three times as high or unphysical, as can happen where a mode has almost no three-phonon decay on the mesh.", "By the fitted force constants, the lowest optical mode at Γ is 59 cm⁻¹, moving the atoms mostly along b, with 90% of its kinetic energy on Ba; and the lowest mode of the waves that double the cell, at q = (0, 0, 1/2), is 27 cm⁻¹, moving the atoms mostly along b, with 82% of its kinetic energy on Ba and 13% on F. Under 40 cm⁻¹ the fit can be off by tens of cm⁻¹, and can hide a weak instability. A mode can be low because its atoms are heavy, so these shares needn't show which atom is held most loosely.", "At 300 K its phonons are strongly damped. Heat then also shifts their frequencies, which is left out, and can change the value by a third or more. The widths and the four-phonon share may be too high, and the conductivity too low, since the crystal has stiff bonds, with phonons up to 1902 cm⁻¹, and where such bonds swing, as in a molecular ion, this method can overstate four-phonon scattering.", "A separate calculation of its harmonic spectrum, by frozen waves, found no imaginary mode at its own wavevectors."]}, "run_times": {"this_property": ["Drawing of randomly displaced supercells: 2 s on 4 vCPUs (AMD EPYC).", "r²SCAN single point, 248 runs: from 8 s (18 atoms, 2×2×2 k-mesh) to 28 s (30 atoms, 2×2×2 k-mesh) on 4 vCPUs (Intel Xeon), summing to 70 min.", "r²SCAN DFPT permittivity and Born charges with their ground state (6 atoms, 72 k-points, further k-points of its own for the field's response): 10 s on 16 vCPUs (Intel Xeon).", "phono3py and FourPhonon, phonon Boltzmann transport with three-phonon scattering and randomly sampled four-phonon processes, after a fit of force constants to given forces (6 atoms, 2,430 three-phonon q-points): 6.1 min on 16 vCPUs (Intel Xeon).", "Together these used 6.3 vCPU-hours."]}}